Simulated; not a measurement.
{"material": "ZrSe₂ on HfSeS", "family": "stacked monolayers of transition-metal dichalcogenides", "design": {"first": "HfSeS", "second": "ZrSe2"}, "what": "The band offsets of one monolayer on another. The barrier for an electron is the second sheet's conduction edge less the first's, and for a hole the first's valence edge less the second's. Where a sheet's two faces are of different elements, the one named last faces the other sheet. A polar sheet's free structure may be given either way up. No sheet's stability was tested. Structures are Cartesian, in Å.", "method": "Each free sheet is relaxed in r²SCAN+rVV10 within its structure type, after a rough relaxation in PBEsol. Its band edges against the vacuum are HSE06's, with r²SCAN's shift by spin–orbit coupling. A slightly strained common cell, relaxed in r²SCAN+rVV10, adds the dipole that joining makes. It stands for a twisted or incommensurate stack, on which the spacing and binding depend. The sheets' mixing of states and screening of each other are left out, as are excitons, and an alloy is one ordered cell. All is in VASP, without spin polarisation.", "check_against_measurements": {"summary": "Five measured barriers for electrons, all between dichalcogenides of Mo, W or Pt, were missed by 0.07 eV on average, and the difference between two that share a sheet by 0.13 eV, against 0.29 for predicting no change. Three are differences of excitons' energies that neglect their binding, so are probably too small (Baranowski 2017, Catanzaro 2023, Zhao 2024), one is converted from a valence offset (Li 2021, with Goryca 2019's gaps), and the only one from tunnelling spectra was missed by 0.26 eV (Zhang 2025). No polar sheet, no sheet of Zr, Hf or Pd, and no gap or binding energy was checked.", "properties": {"barrier for electrons": {"bar": "missed, with only five measured junctions and four independent changes, where it asks for six of each (their error in a change was 0.13 eV, against 0.29 for predicting none)", "least_change_taken_as_resolved": "0.3 eV"}}, "failed": {"barrier for holes": "an error in a change of 1.12 eV, against a bar of 0.35 and 1.07 for predicting no change, mostly through three doubtful measurements among nine"}}, "caution": "Some of these results are doubtful; see the notes after them.", "first": {"name": "HfSeS", "formula": "HfSeS", "structure_type": "octahedra, like CdI₂", "edges_against_the_facing_vacuum_eV": {"r2SCAN": {"valence": -6.076, "conduction": -4.917}, "HSE06": {"valence": -6.325, "conduction": -4.769}, "HSE06_with_spin_orbit_shift": {"valence": -6.178, "conduction": -4.767}}, "edges_in_this_cell's_zone": ["Γ", "M"], "gap_eV": 1.411, "least_direct_gap_eV": 2.289, "vacuum_rise_from_far_to_facing_side_eV": -0.069, "before_relaxing": {"symbols": ["S", "Hf", "Se"], "cell": [[3.6465, 0.0, 0.0], [-1.82325, 3.157962, 0.0], [0.0, 0.0, 17.129279]], "positions": [[-0.0, 2.105308, 7.0], [0.0, 0.0, 8.438812], [1.82325, 1.052654, 10.129279]]}, "relaxed": {"symbols": ["S", "Hf", "Se"], "cell": [[3.689182, 0.0, 0.0], [-1.844591, 3.194925, 0.0], [0.0, 0.0, 16.992775]], "positions": [[-0.0, 2.12995, 7.0], [-0.0, 0.0, 8.385896], [1.844591, 1.064975, 9.992775]]}}, "second": {"name": "ZrSe2", "formula": "ZrSe2", "structure_type": "octahedra, like CdI₂", "edges_against_the_facing_vacuum_eV": {"r2SCAN": {"valence": -5.984, "conduction": -5.126}, "HSE06": {"valence": -6.212, "conduction": -4.981}, "HSE06_with_spin_orbit_shift": {"valence": -6.053, "conduction": -4.978}}, "edges_in_this_cell's_zone": ["Γ", "M"], "gap_eV": 1.075, "least_direct_gap_eV": 1.757, "vacuum_rise_from_far_to_facing_side_eV": -0.0, "before_relaxing": {"symbols": ["Se", "Zr", "Se"], "cell": [[3.8896, 0.0, 0.0], [-1.9448, 3.368492, 0.0], [0.0, 0.0, 17.069465]], "positions": [[0.0, 2.245662, 7.0], [0.0, 0.0, 8.534733], [1.9448, 1.122831, 10.069465]]}, "relaxed": {"symbols": ["Se", "Zr", "Se"], "cell": [[3.796468, 0.0, 0.0], [-1.898234, 3.287837, 0.0], [0.0, 0.0, 17.132523]], "positions": [[-0.0, 2.191892, 7.0], [-0.0, 0.0, 8.566262], [1.898234, 1.095946, 10.132523]]}}, "alignment": "type I, with both carriers lowest in ZrSe₂", "barriers_from_first_into_second_eV": {"electron": -0.179, "hole": -0.157}, "stack": {"principal_strains": [[0.0146, 0.0146], [-0.014, -0.014]], "spacing_A": 3.367, "rigid_binding_meV_per_A2": 13.61, "rise_of_second_sheet_by_the_dipole_eV": 0.032, "before_relaxing": {"symbols": ["S", "Hf", "Se", "S", "Hf", "Se", "S", "Hf", "Se", "S", "Hf", "Se", "S", "Hf", "Se", "S", "Hf", "Se", "S", "Hf", "Se", "Se", "Zr", "Se", "Se", "Zr", "Se", "Se", "Zr", "Se", "Se", "Zr", "Se", "Se", "Zr", "Se", "Se", "Zr", "Se", "Se", "Zr", "Se"], "cell": [[9.903601, 0.0, 0.0], [4.951801, 8.576769, 0.0], [0.0, 0.0, 23.464298]], "positions": [[9.903602, 5.717846, 9.992775], [8.488802, 7.351516, 8.606879], [7.781401, 5.309428, 7.0], [3.537001, 4.492593, 9.992775], [12.025802, 6.126264, 8.606879], [11.318401, 4.084176, 7.0], [7.074001, 3.267341, 9.992775], [5.659201, 4.901011, 8.606879], [4.951801, 2.858923, 7.0], [10.611001, 2.042088, 9.992775], [9.196201, 3.675758, 8.606879], [8.488801, 1.63367, 7.0], [4.2444, 0.816835, 9.992775], [2.829601, 2.450505, 8.606879], [2.1222, 0.408418, 7.0], [12.733202, 8.168351, 9.992775], [6.366601, 1.225253, 8.606879], [10.611002, 7.759934, 7.0], [6.366601, 6.943099, 9.992775], [0.0, 0.0, 8.606879], [4.244401, 6.534681, 7.0], [12.335802, 5.479428, 16.464298], [11.628402, 7.521516, 14.898036], [10.213602, 5.887846, 13.331775], [8.798801, 4.254175, 16.464298], [8.091401, 6.296264, 14.898036], [6.676601, 4.662593, 13.331775], [1.724801, 1.80367, 16.464298], [10.921001, 3.845758, 14.898036], [9.506201, 2.212088, 13.331775], [5.261801, 3.028922, 16.464298], [4.554401, 5.071011, 14.898036], [3.139601, 3.43734, 13.331775], [8.091401, 0.578417, 16.464298], [7.384001, 2.620505, 14.898036], [5.969201, 0.986835, 13.331775], [9.506202, 7.929933, 16.464298], [3.847, 1.395253, 14.898036], [7.384002, 8.338351, 13.331775], [5.969201, 6.704681, 16.464298], [0.31, 0.17, 14.898036], [13.750602, 7.113098, 13.331775]]}, "relaxed": {"symbols": ["S", "Hf", "Se", "S", "Hf", "Se", "S", "Hf", "Se", "S", "Hf", "Se", "S", "Hf", "Se", "S", "Hf", "Se", "S", "Hf", "Se", "Se", "Zr", "Se", "Se", "Zr", "Se", "Se", "Zr", "Se", "Se", "Zr", "Se", "Se", "Zr", "Se", "Se", "Zr", "Se", "Se", "Zr", "Se"], "cell": [[9.903601, 0.0, 0.0], [4.951801, 8.576769, 0.0], [0.0, 0.0, 23.490864]], "positions": [[9.901347, 5.71645, 9.932083], [8.488206, 7.352312, 8.585139], [7.780853, 5.309879, 7.00047], [3.539548, 4.498673, 9.942072], [12.026924, 6.126486, 8.584508], [11.318114, 4.083966, 7.000702], [7.075898, 3.262558, 9.945312], [5.659211, 4.901388, 8.58536], [4.951793, 2.858805, 7.001115], [10.617523, 2.040631, 9.942569], [9.195424, 3.675324, 8.584507], [8.48985, 1.633586, 7.000341], [4.240424, 0.817227, 9.947042], [2.829691, 2.449708, 8.58496], [2.12196, 0.407052, 7.0], [12.731621, 8.172275, 9.946091], [6.366699, 1.22534, 8.585439], [10.611341, 7.759777, 7.000676], [6.363344, 6.940613, 9.949004], [0.000209, -0.000378, 8.585712], [4.244194, 6.535911, 7.000023], [12.336899, 5.479459, 16.490555], [11.62921, 7.521662, 14.900664], [10.217036, 5.889314, 13.322498], [8.798558, 4.253727, 16.490625], [8.090705, 6.296932, 14.900079], [6.676463, 4.666163, 13.308387], [1.724004, 1.803419, 16.490623], [10.921298, 3.845038, 14.899941], [9.500457, 2.211948, 13.312008], [5.262807, 3.028743, 16.490608], [4.554459, 5.071433, 14.899941], [3.138174, 3.433138, 13.312797], [8.091479, 0.57748, 16.490571], [7.383571, 2.621049, 14.901364], [5.970979, 0.98707, 13.306866], [9.50514, 7.93112, 16.490735], [3.846532, 1.394598, 14.9009], [7.383908, 8.339928, 13.305887], [5.969308, 6.70538, 16.490864], [0.309771, 0.169726, 14.898705], [13.753118, 7.110463, 13.307324]]}}, "notes_on_the_results": {"warnings": ["One barrier is too near zero for this method to settle the type of alignment."]}, "run_times": ["r²SCAN+rVV10 relaxation of a free sheet in VASP, on 9×9 k-points (3 atoms): 1,118 s on 16 vCPUs (AMD EPYC).", "r²SCAN and HSE06 bands of a free sheet in VASP, on 12×12 k-points, 2 runs (3 atoms): 145 to 206 s each on 16 vCPUs (AMD EPYC, Intel Xeon).", "r²SCAN bands of a free sheet with spin–orbit coupling in VASP, on 24×24 k-points, 2 runs (3 atoms): 168 to 318 s each on 16 vCPUs (AMD EPYC, Intel Xeon).", "r²SCAN+rVV10 relaxation of a free sheet in VASP, on 8×8 k-points (3 atoms): 303 s on 16 vCPUs (Intel Xeon).", "r²SCAN+rVV10 search for the stack's spacing in VASP, on 3×3 k-points (42 atoms): 791 s on 16 vCPUs (AMD EPYC).", "r²SCAN+rVV10 relaxation of the stack in VASP, on 3×3 k-points (42 atoms): 1,345 s on 16 vCPUs (AMD EPYC).", "r²SCAN+rVV10 energy and dipole of the stack in VASP, on 3×3 k-points (42 atoms): 1,325 s on 16 vCPUs (AMD EPYC).", "r²SCAN+rVV10 energy and dipole of the stack's lower sheet in VASP, on 3×3 k-points (21 atoms): 845 s on 16 vCPUs (Intel Xeon).", "r²SCAN+rVV10 energy and dipole of the stack's upper sheet in VASP, on 3×3 k-points (21 atoms): 453 s on 16 vCPUs (AMD EPYC)."]}